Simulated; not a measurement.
{"formula": "Al6C3N2", "space_group": "R-3m", "property": "point defect", "of": {"defect": "interstitial N"}, "method": {"name": "HSE06 supercell at one k-point, with the atoms held where r²SCAN left them after a search in PBEsol, and corrected for its size", "program": "VASP 6.6.1, with our DFT code for the band gap and the permittivities, and pydefect 0.10.1 for the correction", "known_error": "This sort of defect wasn't checked systematically, but donors' levels deeper than 0.1 eV were 0.3 eV from measured ones on average, and anion vacancies' 0.5 eV; those tests had no host whose gap r²SCAN closes."}, "notes": ["Charges from −1 to −3 were calculated, in a supercell of 99 atoms whose images lie 9.8 Å apart. There, at one mean-value k-point, away from Γ, VASP relaxed nine defect structures with PBEsol, and then, with r²SCAN, the best at each charge that the defect held. A relaxation stops, often at its first step in the second functional, once it is predicted to gain under 4 meV more in the first or 8 meV in the second, and that gain is counted. One that runs out of steps may have up to 50 meV left. The size correction (after Kumagai and Oba) uses a static permittivity of 12.2 to 13.2 by axis, from our DFT code's perturbation theory with r²SCAN. That functional gives this crystal next to no gap, so the permittivity is a rough one, from a coarse k-mesh that avoids the points of high symmetry, and with the response to a field in HSE06.", "Only its likeliest places were calculated, so a lower one may have been missed. Only the nearest neighbours are listed, so longer bonds may be left out."], "caution": "Some of these results are doubtful; see the notes after them.", "values": {"host_band_gap_eV": 0.41, "stable_charges": null, "transition_levels": [{"charges": "0/-1", "above_valence_band_eV": null, "below_conduction_band_eV": null}]}, "structure": {"cell": {"a": 3.257, "c": 40.257}, "sites": [["Al", "6c", 0, 0, 0.0873], ["Al", "6c", 0, 0, 0.1893], ["Al", "6c", 0, 0, 0.3087], ["C", "3a", 0, 0, 0], ["C", "6c", 0, 0, 0.1349], ["N", "6c", 0, 0, 0.2636]], "relaxed_in": "r²SCAN", "starting_structure": "a measured one from the Crystallography Open Database"}, "ground_state": {"method": "r²SCAN", "program": "our DFT code", "energy_above_hull_meV_per_atom": 101, "magnetic_order": "none"}, "notes_on_the_results": {"notes": ["VASP then ran HSE06 on three of the defect's structures and on the perfect cell, with the atoms held. Those are the states that were stable in r²SCAN or might become so, and the hybrid hasn't tested any other charge. The valence-band top is the perfect cell's highest level, moved by r²SCAN's step from its k-point to the true top, and the gap of 0.4 eV is HSE06's by our DFT code.", "The study in r²SCAN has these doubts. A separate search, for the crystal's doping limits, found this defect lower, with a formation energy at the valence-band top of 4.69 eV at a charge of +2. So which charges are stable isn't settled, nor is any level or energy that this undercuts. The hybrid ran only on its structures, so a level beside a charge of +2, 0 and −1 isn't settled here either.", "As the Fermi level rises through the gap, the defect's charge seems to go from 0 to −1. (0/−1) isn't settled: at a charge of 0, its hole might trap itself in so polar a crystal, and no distortion that would trap it was calculated. It isn't known whether the defect can turn positive.", "Counting from the valence-band top, the study from r²SCAN's energies, in the same gap, has (0/−1) not settled.", "At a charge of −1, it has 1 N at 1.52 Å and 2 Al at 1.74 to 1.80 Å, and one N atom has moved 0.7 Å away from it.", "In r²SCAN the crystal's bands meet or nearly do, so its step to the valence-band top is rough.", "The remaining notes are on the crystal's structure and ground state.", "The ground state's bands, in r²SCAN, touch or overlap only slightly, and that functional can close a real gap."]}, "run_times": {"this_property": ["Our DFT code, r²SCAN single point (11 atoms, 100 k-points): 5 s on 4 vCPUs (AMD EPYC).", "Our DFT code, HSE06 single point (11 atoms, 128 k-points): 14 s on 16 vCPUs (AMD EPYC).", "Our DFT code, r²SCAN single point with band energies (11 atoms, 196 k-points, bands at 4 k-points): 6 s on 4 vCPUs (AMD EPYC).", "Our DFT code, r²SCAN DFPT permittivity and Born charges with their ground state (11 atoms, 100 k-points): 41 s on 16 vCPUs (AMD EPYC).", "Our DFT code, HSE06 DFPT permittivity and Born charges with their ground state (11 atoms, 100 k-points): 31 min on 16 vCPUs (AMD EPYC).", "Our DFT code, r²SCAN DFPT Γ-point phonons with their ground state (11 atoms, 100 k-points): 2.1 min on 16 vCPUs (AMD EPYC).", "pydefect, finite-size charge corrections, 21 runs: 2 to 6 s each on 4 vCPUs (AMD EPYC), summing to 61 s.", "Its runs, timed or not, include those on the perfect crystal, and the semilocal search for the defect's structures."]}}